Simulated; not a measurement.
{"formula": "La3Au3In8", "space_group": "C2/m", "property": "Mössbauer parameters", "of": {"nucleus": "197Au"}, "method": {"name": "r²SCAN", "program": "dft", "known_error": "Those of linear gold(I) were 11 to 38% too small, and those of square-planar gold(III) up to 1.9 mm/s off, most of all where the measured one is near zero."}, "notes": ["Spin–orbit coupling is left out, which can move the gradients at and beside Au and In. In our tests it moved some heavy elements' by next to nothing, and Bi's in Bi₂Se₃ by over half.", "Where the asymmetry is near 1, the signs and Vzz's axis say little.", "The line was fitted to shifts from −1.47 to +2.45 mm/s, so one outside that range may be further off."], "values": {"sites": {"Au1": {"isomer_shift_mm_per_s": null, "quadrupole_splitting_mm_per_s": -0.97, "Vzz_1e21_V_per_m2": -8.78, "asymmetry": 0.52, "Vzz_axis": "at 67° to its shortest bond (to In)"}, "Au2": {"isomer_shift_mm_per_s": null, "quadrupole_splitting_mm_per_s": 0.68, "Vzz_1e21_V_per_m2": 5.59, "asymmetry": 0.99}}}, "structure": {"cell": {"a": 17.296, "b": 4.775, "c": 10.512, "beta": 126.36}, "sites": [["La", "2a", 0, 0, 0], ["La", "4i", 0.2996, 0, 0.3128], ["Au", "2c", 0, 0, 0.5], ["Au", "4i", 0.348, 0, 0.7053], ["In", "4i", 0.1446, 0, 0.859], ["In", "4i", 0.1485, 0, 0.4285], ["In", "4i", 0.3455, 0, 0.962], ["In", "4i", 0.4979, 0, 0.3155]], "relaxed_in": "r²SCAN", "starting_structure": "a calculated one from the Alexandria database"}, "ground_state": {"method": "r²SCAN", "program": "dft", "energy_above_hull_meV_per_atom": 46, "magnetic_order": "none"}, "notes_on_the_results": {"notes": ["The parameters are for atoms at rest. Velocities are for the γ ray of 77.3 keV. The splitting has the sign of eQVzz, for the ground level's tabulated quadrupole moment Q of +547 mb (Stone, IAEA, INDC(NDS)-0833, 2021). A site's number counts its element's sites in the structure's order.", "At Au1 the isomer shift comes out as +1.80 mm/s.", "At Au2 the isomer shift comes out as +3.31 mm/s.", "At Au2 the asymmetry is so near 1 that the quadrupole splitting and Vzz have no sign.", "By Löwdin's projections in the DFT code, Au1's d orbitals hold 9.65 electrons, and dxy + dx²−y² − (dxz + dyz)/2 − dz² is −0.01, with z along the axis of Vzz; Au2's d orbitals hold 9.59 electrons, and dxy + dx²−y² − (dxz + dyz)/2 − dz² is +0.02, with z along the axis of Vzz. These counts move charge from anions to cations, so they compare only between sites with like neighbours, and to about 0.03 electron. A positive imbalance makes Vzz more positive, but uneven p orbitals, which aren't counted, often outweigh it.", "The isomer shift is against a source in Pt, from the density at the nucleus by a straight line that is fitted to the measured shifts of 12 sites. It misses those by nearly a fifth of their range, so the shift isn't given as a value."]}, "run_times": {"this_property": ["r²SCAN single point with electric field gradients (14 atoms, 648 k-points): 87 s on 16 vCPUs (Intel Xeon).", "r²SCAN single point with electric field gradients on a coarser k-mesh as a check (14 atoms, 288 k-points): 3.0 min on 4 vCPUs (Intel Xeon).", "r²SCAN single point (14 atoms, 288 k-points): 27 s on 16 vCPUs (AMD EPYC).", "Together these used 42 vCPU-minutes."]}}